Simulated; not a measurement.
{"formula": "Ag6BiF12", "space_group": "P-1", "property": "phonon spectrum", "method": {"name": "harmonic phonons by finite displacements in r²SCAN", "program": "The DFT code for the forces and phonopy 4.13 for the interpolation, with our own scripts for the force constants and sums", "known_error": "In our tests of r²SCAN on magnetic insulators, mostly with a U, the highest optical frequency at Γ, without any longitudinal shift, was typically 1% from the measured one and at worst 35% (17 crystals), and the entropy, which lacks the spins' part, up to 22% too low (4)."}, "notes": ["The force constants are from frozen waves at 8 distinct wavevectors, on a superlattice that is at least 13 Å across. The softest waves were calculated again with more k-points.", "The sums over the modes are given whether or not the crystal survives to each temperature, and leave out anharmonicity, thermal expansion and the spins' part.", "An instability between the calculated wavevectors could be missed, as could a weak one to a uniform strain.", "The Debye temperature is that of a Debye spectrum with the same mean frequency, and can lie far from the usual one, which rests on the sound waves.", "The dispersion's lines are in the reciprocal axes of the conventional cell, and run from Γ up to the wave that doubles the primitive cell. A point with * is interpolated, which is least sure for the lowest branches, and can make a real mode imaginary. Without the LO–TO splitting, its longitudinal modes may be too low at ζ = 0, and any interpolated point is less sure. Only the lowest and the highest modes are listed, and … stands for the rest.", "Wavevectors q are in the reciprocal axes of the conventional cell.", "The vibrations are calculated without spin–orbit coupling, which can shift them with such heavy atoms.", "The remaining notes are on the crystal's structure and ground state.", "r²SCAN can choose the wrong magnetic order, or give one to a crystal that really has none."], "caution": "Some of these results are doubtful; see the notes after them.", "structure": {"cell": {"a": 6.767, "b": 8.633, "c": 10.451, "alpha": 92.17, "beta": 90.08, "gamma": 106.97}, "sites": [["Ag", "2i", 0.0819, 0.4703, 0.3295], ["Ag", "2i", 0.0925, 0.9916, 0.838], ["Ag", "2i", 0.1887, 0.4027, 0.9823], ["Ag", "2i", 0.1938, 0.8712, 0.4791], ["Ag", "2i", 0.3554, 0.298, 0.6029], ["Ag", "2i", 0.3765, 0.7844, 0.1097], ["Bi", "2i", 0.4542, 0.2133, 0.2365], ["F", "2i", 0.0744, 0.3488, 0.5089], ["F", "2i", 0.0784, 0.5604, 0.143], ["F", "2i", 0.1107, 0.026, 0.612], ["F", "2i", 0.1237, 0.2449, 0.1677], ["F", "2i", 0.1857, 0.944, 0.1808], ["F", "2i", 0.2279, 0.7083, 0.6886], ["F", "2i", 0.2842, 0.2343, 0.8362], ["F", "2i", 0.3143, 0.7211, 0.3578], ["F", "2i", 0.3676, 0.935, 0.892], ["F", "2i", 0.4171, 0.0985, 0.4324], ["F", "2i", 0.44, 0.4305, 0.3469], ["F", "2i", 0.4648, 0.6327, 0.9321]], "relaxed_in": "r²SCAN", "starting_structure": "a calculated one from the Alexandria database"}, "values": {"has_imaginary_modes": false, "highest_frequency_cm-1": 448, "optical_frequencies_at_gamma_cm-1": [24, 32, 32, 38, 41, 45, 46, 49, 50, 50, 54, 58, 58, 59, 61, 63, 64, 70, 71, 74, 75, 75, 79, 80, 82, 84, 86, 87, 88, 89, 96, 98, 101, 103, 106, 110, 113, 114, 117, 121, 123, 123, 126, 127, 131, 132, 134, 135, 143, 146, 147, 151, 156, 158, 160, 160, 163, 165, 168, 172, 173, 178, 183, 185, 186, 189, 193, 197, 198, 200, 203, 205, 211, 212, 216, 218, 219, 224, 225, 231, 236, 237, 243, 243, 250, 250, 262, 274, 283, 284, 286, 303, 307, 310, 314, 331, 335, 348, 358, 361, 366, 369, 372, 376, 376, 389, 390, 401, 405, 439, 442], "frequencies_at_zone_boundary_cm-1": {"q = (0, 0, 1/2)": [14, 17, 21, 26, 31, 35, 40, 43, 43, 46, 48, 50, 51, 53, 53, 58, 58, 60, 63, 65, 66, 70, 70, 75, 77, 79, 81, 84, 86, 87, 88, 89, 92, 96, 97, 103, 103, 104, 109, 112, 114, 114, 118, 120, 123, 126, 129, 131, 131, 135, 137, 145, 148, 149, 150, 154, 156, 161, 162, 167, 169, 169, 171, 175, 181, 183, 184, 184, 186, 188, 199, 200, 201, 202, 207, 212, 213, 214, 215, 222, 226, 229, 230, 231, 236, 240, 243, 250, 254, 260, 277, 279, 285, 286, 304, 309, 309, 311, 329, 339, 351, 355, 362, 368, 369, 369, 374, 378, 388, 391, 402, 404, 440, 441], "q = (0, 1/2, 1/2)": [21, 26, 27, 27, 32, 36, 37, 39, 43, 46, 48, 49, 50, 50, 55, 58, 61, 62, 65, 67, 69, 69, 72, 74, 77, 78, 79, 83, 84, 87, 87, 91, 94, 97, 98, 105, 107, 108, 110, 111, 113, 115, 118, 119, 125, 125, 127, 130, 131, 135, 137, 140, 144, 145, 148, 157, 158, 160, 163, 166, 169, 170, 172, 177, 178, 178, 179, 183, 186, 191, 195, 197, 201, 208, 208, 210, 211, 216, 221, 222, 228, 229, 230, 234, 238, 240, 245, 249, 251, 257, 267, 280, 287, 289, 300, 306, 310, 317, 330, 339, 353, 354, 358, 360, 373, 376, 377, 379, 390, 390, 403, 404, 440, 441], "q = (0, 1/2, 0)": [22, 25, 27, 27, 34, 38, 40, 41, 42, 44, 48, 50, 52, 55, 56, 58, 59, 63, 63, 65, 67, 70, 71, 71, 73, 76, 80, 82, 83, 86, 88, 93, 96, 99, 100, 100, 107, 107, 112, 113, 114, 118, 118, 121, 125, 127, 127, 128, 132, 133, 136, 137, 144, 146, 154, 156, 158, 160, 161, 164, 168, 168, 172, 174, 178, 180, 181, 185, 189, 192, 194, 196, 196, 205, 207, 212, 215, 215, 219, 222, 228, 229, 233, 234, 238, 240, 249, 250, 253, 256, 268, 283, 283, 289, 302, 304, 309, 310, 335, 339, 349, 354, 359, 366, 371, 375, 378, 378, 388, 391, 402, 404, 440, 441], "q = (1/2, 0, 1/2)": [23, 25, 30, 34, 38, 39, 42, 42, 44, 47, 51, 52, 52, 54, 56, 59, 60, 62, 66, 67, 70, 72, 74, 77, 78, 80, 81, 83, 84, 86, 88, 88, 91, 94, 95, 99, 100, 103, 107, 110, 110, 112, 115, 120, 124, 127, 128, 129, 132, 134, 136, 137, 145, 149, 152, 156, 157, 157, 162, 163, 166, 169, 170, 173, 177, 178, 181, 187, 189, 189, 196, 203, 203, 204, 206, 209, 214, 215, 220, 226, 226, 228, 231, 236, 242, 242, 254, 256, 258, 262, 268, 272, 277, 285, 305, 307, 312, 313, 331, 338, 345, 352, 353, 355, 374, 376, 378, 380, 391, 391, 402, 403, 444, 447], "q = (1/2, 0, 0)": [24, 31, 32, 32, 35, 38, 41, 42, 46, 46, 49, 50, 54, 55, 58, 58, 59, 64, 66, 67, 70, 71, 72, 74, 76, 77, 81, 82, 83, 86, 92, 92, 93, 95, 96, 98, 101, 103, 104, 109, 112, 115, 116, 122, 124, 126, 128, 128, 131, 134, 135, 138, 143, 144, 152, 157, 158, 161, 162, 164, 165, 165, 168, 176, 178, 178, 181, 188, 189, 193, 194, 200, 201, 204, 208, 210, 212, 218, 219, 224, 229, 230, 231, 236, 241, 242, 247, 252, 261, 261, 269, 273, 277, 284, 305, 306, 313, 322, 332, 337, 345, 345, 356, 356, 369, 376, 379, 384, 387, 394, 400, 402, 445, 447], "q = (1/2, 1/2, 0)": [25, 26, 34, 35, 36, 39, 40, 46, 46, 49, 49, 52, 52, 56, 56, 58, 61, 61, 63, 64, 65, 67, 70, 75, 80, 80, 82, 85, 86, 89, 89, 92, 94, 96, 97, 101, 101, 101, 105, 108, 110, 115, 115, 118, 123, 125, 126, 131, 133, 133, 139, 140, 143, 151, 154, 156, 157, 158, 161, 163, 165, 168, 172, 173, 178, 181, 182, 185, 189, 191, 193, 197, 200, 203, 205, 212, 213, 217, 222, 226, 230, 233, 234, 238, 241, 246, 248, 248, 248, 266, 266, 274, 285, 286, 301, 307, 316, 318, 334, 341, 343, 346, 356, 359, 367, 373, 375, 375, 391, 393, 402, 403, 445, 448], "q = (1/2, 1/2, 1/2)": [26, 27, 29, 34, 36, 39, 42, 42, 44, 46, 48, 50, 51, 55, 56, 59, 60, 61, 65, 67, 70, 71, 72, 77, 79, 82, 83, 85, 85, 88, 90, 91, 93, 94, 95, 96, 99, 104, 105, 108, 112, 113, 118, 121, 121, 122, 127, 130, 130, 137, 137, 139, 146, 147, 153, 155, 156, 157, 165, 165, 168, 168, 172, 175, 176, 178, 182, 184, 189, 191, 194, 196, 199, 203, 210, 210, 213, 215, 222, 226, 228, 229, 236, 237, 240, 244, 247, 249, 258, 263, 264, 275, 280, 286, 305, 308, 314, 320, 334, 340, 342, 350, 352, 361, 364, 373, 375, 376, 391, 393, 402, 403, 446, 447]}, "dispersion_cm-1": {"(ζ, 0, 0)": {"ζ = 0": [0, 0, 0, 24, 32, 32, 38, 41, 45, 46, 49, 50, 50, 54, 58, 58, 59, "…", 390, 401, 405, 439, 442], "ζ = 1/4*": [16, 20, 25, 30, 36, 37, 41, 43, 44, 46, 47, 49, 52, 53, 57, "…", 393, 399, 404, 442, 445], "ζ = 1/2": [24, 31, 32, 32, 35, 38, 41, 42, 46, 46, 49, 50, 54, 55, 58, "…", 394, 400, 402, 445, 447]}, "(0, ζ, 0)": {"ζ = 0": [0, 0, 0, 24, 32, 32, 38, 41, 45, 46, 49, 50, 50, 54, 58, 58, 59, "…", 390, 401, 405, 439, 442], "ζ = 1/4*": [12, 15, 27, 30, 32, 35, 38, 41, 43, 45, 46, 50, 51, 53, 56, "…", 391, 401, 404, 439, 442], "ζ = 1/2": [22, 25, 27, 27, 34, 38, 40, 41, 42, 44, 48, 50, 52, 55, 56, "…", 391, 402, 404, 439, 441]}, "(0, 0, ζ)": {"ζ = 0": [0, 0, 0, 24, 32, 32, 38, 41, 45, 46, 49, 50, 50, 54, 58, 58, 59, "…", 390, 401, 405, 439, 442], "ζ = 1/4*": [9, 10, 23, 25, 29, 31, 36, 43, 44, 47, 48, 49, 52, 53, 56, "…", 390, 401, 405, 439, 442], "ζ = 1/2": [14, 17, 21, 26, 31, 35, 40, 43, 43, 46, 48, 50, 51, 53, 53, "…", 391, 402, 404, 440, 441]}}, "density_of_states": {"bin_width_cm-1": 25, "percent_of_modes": [1, 8, 11, 10, 9, 8, 8, 8, 7, 6, 3, 3, 3, 3, 4, 3, 2, 2]}, "mean_frequency_cm-1": 177, "mean_frequency_by_element_cm-1": {"Ag": 109, "Bi": 106, "F": 216}, "debye_temperature_of_the_mean_frequency_K": 339, "widest_gap_cm-1": 34, "branch_groups": [{"branches": 94, "range_cm-1": [0, 290], "kinetic_energy_percent": {"F": 58, "Ag": 36}}, {"branches": 18, "range_cm-1": [299, 405], "kinetic_energy_percent": {"F": 89, "Ag": 10}}, {"branches": 2, "range_cm-1": [439, 448], "kinetic_energy_percent": {"F": 95}}], "zero_point_energy_meV_per_atom": 32.9, "vibrational_free_energy_meV_per_atom": {"50 K": 32, "100 K": 27, "200 K": 5, "298 K": -27, "600 K": -167, "1000 K": -413}, "vibrational_entropy_J_per_K_mol_atoms": {"50 K": 5.7, "100 K": 13.9, "200 K": 26.8, "298 K": 35.6, "600 K": 52.4, "1000 K": 64.9}, "isochoric_heat_capacity_J_per_K_mol_atoms": {"50 K": 8.5, "100 K": 15.4, "200 K": 21.2, "298 K": 23.1, "600 K": 24.4, "1000 K": 24.8}, "isochoric_specific_heat_at_298_K_J_per_g_K": 0.404, "mean_on_site_force_constant_N_per_m": {"Ag": 118, "Bi": 207, "F": 65}, "rms_displacement_along_one_axis_at_298_K_Å": {"Ag": 0.145, "Bi": 0.118, "F": 0.181}, "rms_displacement_along_one_axis_at_0_K_Å": {"Ag": 0.047, "Bi": 0.035, "F": 0.077}, "rms_displacement_by_axis_at_298_K_Å": {"Ag": {"a": 0.137, "b": 0.139, "c": 0.158}, "Bi": {"a": 0.112, "b": 0.114, "c": 0.127}, "F": {"a": 0.178, "b": 0.171, "c": 0.196}}}, "ground_state": {"method": "r²SCAN", "program": "dft", "energy_above_hull_meV_per_atom": 30, "magnetic_order": "antiferromagnetic", "kind_of_order_is_decided_in_this_method": false}, "notes_on_the_results": {"notes": ["With so small a gap the electrons are smeared by 0.15 eV, as a metal's are, which can put some of them across it.", "The band gap in r²SCAN is too small for Born charges, so the LO–TO splitting is left out near Γ, and the top of each band of modes may be too low. So may the highest frequency, and any gap between the bands may be too wide or not be real.", "The zone's boundary is listed only where a wave doubles the cell. The softest mode there has 57% of its kinetic energy on Ag, 23% on F and 19% on Bi. F moves furthest.", "The forces are those of its calculated antiferromagnetic order at 0 K.", "The remaining notes are on the crystal's structure and ground state.", "The crystal's relaxation began in space group R-3 with 19 atoms in the primitive cell, and didn't keep that symmetry.", "Against the structure on which the magnetic orders were first compared, the lowest one's relaxation strains the crystal by up to 2.0% and shifts atoms by up to 1.49 Å.", "The ground state's band edges weren't searched for again with spin–orbit coupling, so its gap with that may be too wide.", "Without a U, the gap in r²SCAN of a compound with moments on an open d shell can be several times too narrow."]}, "run_times": {"this_property": ["r²SCAN single point, 293 runs (spin-polarised): from 3.2 min (76 atoms, 48 k-points) to 20 min (76 atoms, 96 k-points) on 16 vCPUs (AMD EPYC), summing to 40 h.", "r²SCAN single point, 621 runs (spin-polarised): from 3.7 min (152 atoms, 24 k-points) to 28 min (152 atoms, 48 k-points) on 32 vCPUs, summing to 102 h.", "phonopy, phonon spectrum and thermal properties from given force constants (38 atoms): 4 s on 4 vCPUs (AMD EPYC).", "phonopy, phonon density of states from given force constants (38 atoms): 2 s on 4 vCPUs (AMD EPYC).", "phonopy, phonon dispersion from given force constants (38 atoms): 1 s on 4 vCPUs (AMD EPYC).", "Together these used 3926 vCPU-hours."]}}